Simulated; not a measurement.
{"formula": "CuAsS", "space_group": "Pnma", "property": "dilute substitutional solute", "of": {"solute": "Al"}, "method": {"name": "r²SCAN supercell, relaxed in a fixed cell and corrected for its strain", "program": "dft", "known_error": "In pure non-magnetic metals, plain r²SCAN missed 22 measured heats of solution by 0.13 eV on average and up to 0.5, 32 changes of volume by 0.6 Å³ and up to 3.8, with transition metals' the worst, and 18 bindings with a vacancy by 0.07 eV and up to 0.2, and all three heats at saturation were 0.3 to 0.7 eV too high; no compound was checked."}, "notes": ["One atom of Al took the place of one of As or Cu or S in a supercell of 48 atoms that repeats every 9.3 Å, and the atoms were relaxed in the fixed cell. Each of three unlike sites was calculated.", "The remaining notes are on the crystal's structure and ground state.", "r²SCAN puts Cu's and Ag's filled d levels too high, so such a compound's gap is typically 0.6 to 1.1 eV too narrow, and can close."], "caution": "Some of these results are doubtful; see the notes after them.", "values": {"replaces": "As", "heat_of_solution_from_its_element_eV": -0.49, "chemical_potential_of_the_replaced_atom_for_that_heat_from_its_element_eV": -0.06, "heat_of_solution_at_saturation_eV": 2.03, "change_of_volume_Å3_per_solute_atom": -0.9}, "structure": {"cell": {"a": 11.34, "b": 3.77, "c": 5.41}, "sites": [["Cu", "4c", 0.1741, 0.25, 0.0672], ["As", "4c", 0.0134, 0.25, 0.3487], ["S", "4c", 0.3318, 0.25, 0.3273]], "relaxed_in": "r²SCAN", "starting_structure": "a measured one from the Crystallography Open Database"}, "ground_state": {"method": "r²SCAN", "program": "dft", "energy_above_hull_meV_per_atom": 0, "magnetic_order": "none"}, "notes_on_the_results": {"notes": ["Its heat of solution on As is −0.49 eV, counted from fcc Al (space group Fm-3m), so dissolving it gives off heat. That is for the growth of the host that favours the solute most, with a chemical potential, counted from the element at 0 K, of −0.06 eV for As, in equilibrium with elemental Cu and solid Cu₉As₄S₁₂ (structure by analogy). The heat would be 0.34 eV on Cu and 1.63 eV on S, in the growth that favours each. So those differences needn't be site preferences. The Al prefers the site of As to that of Cu by 1.01 eV where the host is grown poorest in As, the site of As to that of Cu by 0.77 eV where it is poorest in Cu, and the site of As to that of Cu by 0.95 eV where it is poorest in S. At saturation the heat on As is 2.03 eV, with chemical potentials, counted from the elements at 0 K, of −2.48 eV for Al and −0.01 eV for As, in equilibrium with elemental Cu, solid CuAs₁₀ (structure by analogy) and solid CuAlS₂ from the Materials Project. That heat depends on how stable solid CuAs₁₀ really is, for which only a predicted structure was used. The higher the heat at saturation, the less dissolves.", "With the Al on As, relaxing moves the nearest atoms: 1 S by 0.08 Å outwards; 1 Cu by 0.09 Å outwards; 2 As by 0.06 Å inwards. The Al ends 0.11 Å off the site, and as nearest neighbours has 1 S at 2.25 Å, 1 Cu at 2.47 Å and 2 As at 2.50 Å. By the cell's stress and the host's bulk modulus, each atom of Al would shrink the crystal by 0.9 Å³, or 5% of a mean atom's volume. This state has no moments, and no run started with one on the solute.", "On Cu the Al would change the volume by +7.0 Å³, and has 3 S at 2.28 Å and 1 As at 2.53 Å. On S it would change the volume by +6.1 Å³, and has 3 Cu at 2.46 Å and 1 As at 2.47 Å.", "No site between the atoms was calculated. Each cell was relaxed again after the Al had been pushed 0.3 Å off its place, so that no symmetry could hold it. That gained no more than 0.02 eV. A lower form may still have been missed. Zero-point motion and the entropy of vibrations are left out.", "Only the neutral solute was calculated. The host's bands only touch or overlap slightly, so the real crystal may have a gap, and a charged solute may then cost less."]}, "run_times": {"this_property": ["Choice of a supercell: 2 s on 16 vCPUs (Intel Xeon).", "r²SCAN single point (12 atoms, 720 k-points): 18 s on 16 vCPUs (AMD EPYC).", "r²SCAN single point, 8 runs: from 13 s (12 atoms, 720 k-points) to 2.4 min (48 atoms, 180 k-points) on 16 vCPUs (AMD EPYC), summing to 9.7 min.", "r²SCAN relaxation in a fixed cell, 9 runs (48 atoms, 16 k-points): from 37 s (5 steps) to 57 s (6 steps) on 16 vCPUs (AMD EPYC), summing to 6.7 min.", "Together these used 4.5 vCPU-hours.", "Its runs, timed or not, include those on the perfect crystal, but not any shared ones behind its elements' energies and its competing phases."]}}